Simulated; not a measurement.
{"formula": "Sr3Pt2Au", "space_group": "Cmmm", "property": "orbital make-up of the electronic states", "method": {"name": "r²SCAN, with Löwdin's projections of the states", "program": "our DFT code", "known_error": "In our tests on 61 crystals, our DFT code and VASP agreed within 0.05 eV on a centre and 1 point on a share nine times in ten, but another choice of orbitals often changes a share by 10 to 60% of itself, and typically moves a centre by 0.1 eV, or by 0.3 for an early metal's d and 0.7 for a metal's p."}, "notes": ["Our DFT code projects the states on free atoms' orbitals, made orthogonal by Löwdin's method, and our own script averages over energy, so counts and shares are approximate.", "A shell's centre is the mean energy of the middle 80% of its filled states, over all its element's atoms, and its marks are the means around their 10% and 90% points. Its count includes its share of the bonds, so a formally empty shell has one too.", "Energies are from the Fermi level, and states are counted down to −12 eV. A shell may have gaps between its marks, so its centre is a mean and needn't be a level. Weight in a distant band can pull a mark far out, and the centre too.", "Densities of states are of both spins, and are converged to about 5%, except beside narrow peaks and in dips. Those at the Fermi level are averaged over about 0.1 eV, so beside a steep edge they take in its tail.", "The rest of the states lies in shells that aren't named, such as most elements' outer s, or in no orbital, as between the atoms. Most metals' empty p shells aren't projected on, so their neighbours' counts and shares take in part of that weight.", "The empty d shell of Sr is projected on for the shares, and not for the counts.", "The d shell of Sr is wide enough to take in part of the neighbours' states, so its weight at the Fermi level can be too high.", "These states are calculated without spin–orbit coupling, which would split Au 5d and Pt 5d."], "structure": {"cell": {"a": 5.253, "b": 15.669, "c": 3.714}, "sites": [["Sr", "2a", 0, 0, 0], ["Sr", "4i", 0, 0.327, 0], ["Pt", "4j", 0, 0.1628, 0.5], ["Au", "2c", 0.5, 0, 0.5]], "relaxed_in": "r²SCAN", "starting_structure": "a calculated one from the Alexandria database"}, "values": {"filled_shells": {"Pt 5d": {"electrons_per_atom": 9.6, "centre_eV": -2.57, "lower_mark_eV": -3.2, "upper_mark_eV": -1.9}, "Au 5d": {"electrons_per_atom": 9.9, "centre_eV": -4.76, "lower_mark_eV": -5.0, "upper_mark_eV": -4.2}}, "states_at_the_fermi_level_per_eV_per_atom": 0.34, "mean_states_per_eV_per_atom_in_ranges_from_the_fermi_level": {"−1.5 to 0 eV": 0.2, "−0.3 to 0 eV": 0.25, "0 to 0.3 eV": 0.45, "0 to 1.5 eV": 0.55}, "shares_at_the_fermi_level_percent": {"Sr 4d": 61, "Pt 5d": 8, "Au 5d": 1, "the rest": 30}, "states_at_the_fermi_level_per_eV_per_atom_of_its_element": {"Sr 4d": 0.41, "Pt 5d": 0.077, "Au 5d": 0.027}}, "ground_state": {"method": "r²SCAN", "program": "our DFT code", "energy_above_hull_meV_per_atom": 73, "magnetic_order": "none"}, "notes_on_the_results": {"notes": ["Within 1.5 eV of the Fermi level the density of states, per eV and atom and averaged over about 0.1 eV, is highest (0.63) at +1.05 eV. Within 1.5 eV of the Fermi level it is lowest (0.095) at −0.90 eV."]}, "run_times": {"this_property": ["Our DFT code, r²SCAN single point with density of states, 2 runs (6 atoms, 490 k-points, 3,042-point k-mesh for the density of states): 21 to 27 s each on 16 vCPUs (AMD EPYC).", "Of these, the runs added for the analysis of the shells (methods run: r²SCAN) used 5.6 vCPU-minutes.", "Of these, the runs added for the analysis of the Fermi level (methods run: r²SCAN) used 7.2 vCPU-minutes.", "A calculation may also rest on runs that weren't added for it."]}}